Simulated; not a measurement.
{"formula": "LiNb3O8", "space_group": "P2_1/c", "property": "the electronic and static permittivities, Born charges and optical vibrations at Γ", "method": {"name": "the dielectric response, starting from the crystal as relaxed in PBE", "program": "our DFT code", "run_in": "PBE", "as_run": ["Our DFT code calculated the response to a field and the vibrations at Γ by perturbation theory in PBE, for the relaxed crystal."], "by_quantity": ["birefringence: PBE, of the electrons alone, at long wavelengths; in size", "refractive index: PBE, of the electrons alone, at long wavelengths"], "in_general": "Perturbation theory gives the electronic permittivity and, except in most magnets, the Born charges. Where it can't take the ground state's functional, another stands in. Harmonic vibrations give the ions' part. Against measurements, r²SCAN's electronic permittivity was typically 5% off (HSE06's 2%), at worst 31% high or 66% low, and the top frequency 3%. Across 120 crystals, r²SCAN's static permittivity was typically 4% off below 20, and 21% above. Our DFT code gives the electrons' response and force constants. A repeat uses VASP. Our own scripts take slopes where runs give only forces or Berry phases, impose symmetry and sum rules, find the modes, and apply Gonze and Lee's formulas."}, "notes": ["Our DFT code calculated the response to a field and the vibrations at Γ by perturbation theory in PBE, for the relaxed crystal."], "values": {"electronic_permittivity": 5.5, "static_permittivity": 38.1, "refractive_index": 2.346, "birefringence": 0.123, "lowest_optical_vibration_at_Γ_in_cm⁻¹": 59, "highest_vibration_at_Γ_without_the_longitudinal_shift_in_cm⁻¹": 873, "highest_vibration_at_Γ_with_the_longitudinal_shift_in_cm⁻¹": 879}, "structure": {"cell": {"a": 7.584, "b": 5.065, "c": 15.488, "beta": 106.97}, "sites": [["Li", "4e", 0.2329, 0.2411, 0.077], ["Nb", "4e", 0.018, 0.7379, 0.1652], ["Nb", "4e", 0.252, 0.7418, 0.4253], ["Nb", "4e", 0.4928, 0.2302, 0.3316], ["O", "4e", -0.0026, 0.0581, 0.099], ["O", "4e", 0.0823, 0.5867, 0.7825], ["O", "4e", 0.1475, 0.0627, 0.4496], ["O", "4e", 0.2347, 0.5996, 0.1545], ["O", "4e", 0.2834, 0.0835, 0.8458], ["O", "4e", 0.3509, 0.6057, 0.5387], ["O", "4e", 0.4167, 0.0664, 0.2192], ["O", "4e", 0.4589, 0.5787, 0.8988]], "relaxed_in": "PBE", "starting_structure": "a measured one from the Crystallography Open Database"}, "notes_on_the_results": {"notes": ["Electronic permittivity ε∞, with the ions held: 5.76 along b, and from 5.18 to 5.56 in the plane of a and c, with a mean of 5.50. Well below the gap and above the vibrations, the mean gives a refractive index of 2.346, and the birefringence is 0.123.", "Born charges in e, as means over directions, with their range over an element's sites: Li +1.37, Nb +6.19 to +7.36, O −2.79 to −2.46.", "Static permittivity, with the ions free and the cell held: 41.7 along b, and from 26.5 to 46.1 in the plane of a and c, with a mean of 38.1. Of the 32.6 that the ions add to the mean, 4.00 comes from the vibration at 75 cm⁻¹ (kinetic energy 87% Nb and 11% O) and 2.92 from that at 213 cm⁻¹ (64% O and 28% Nb). The polar vibrations' mean frequency, weighted by what each adds and taken over inverse squares, is 154 cm⁻¹.", "Optical vibrations at Γ, without the longitudinal shift, run from 59 to 873 cm⁻¹, and number 141. The lowest one's kinetic energy is 79% Nb and 21% O, and the highest one's 95% O. With the field that a long polar wave brings, the highest frequency in any direction is 879 cm⁻¹."]}, "run_times": {"this_calculation": ["Our DFT code, PBE DFPT Γ-point phonons, permittivity and Born charges with their ground state (48 atoms, 18 k-points, 6×6×6 k-mesh for the field's response in a reduced basis): 48 min on 16 vCPUs (AMD EPYC)."]}}